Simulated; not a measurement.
{"formula": "Ag3AsS4", "space_group": "Pmn2_1", "property": "electronic permittivity and Born charges", "method": {"name": "HSE06 perturbation theory, with the ions held, on the structure from r²SCAN", "program": "dft", "known_error": "In our tests of HSE06 on 19 crystals without moments, the electronic permittivity was typically 2% from the measured one, and at worst 35% too low."}, "notes": ["The structure's stability wasn't tested in HSE06.", "The remaining notes are on the crystal's structure and ground state.", "r²SCAN puts Cu's and Ag's filled d levels too high, so such a compound's gap is typically 0.6 to 1.1 eV too narrow, and can close."], "caution": "Some of these results are doubtful; see the notes after them.", "values": {"electronic_permittivity": null, "refractive_index": null, "principal_refractive_indices": null, "birefringence": null, "reflectance_below_the_gap": null, "electronic_polarisability_Å3_per_formula_unit": null, "electronic_permittivity_tensor": null, "born_charges_e": null}, "structure": {"cell": {"a": 7.818, "b": 6.987, "c": 6.613}, "sites": [["Ag", "2a", 0, 0.1499, 0], ["Ag", "4b", 0.2326, 0.3091, 0.4593], ["As", "2a", 0, 0.8141, 0.4786], ["S", "2a", 0, 0.1026, 0.6098], ["S", "2a", 0, 0.8133, 0.1478], ["S", "4b", 0.2293, 0.6589, 0.5833]], "relaxed_in": "r²SCAN", "starting_structure": "a measured one from the Crystallography Open Database"}, "ground_state": {"method": "r²SCAN", "program": "dft", "energy_above_hull_meV_per_atom": 0, "magnetic_order": "none"}, "notes_on_the_results": {"notes": ["The numbers that follow are only as calculated, and are too unsure to count as results. The response to a field didn't converge with the k-points of our usual mesh, and no finer one was run.", "Electronic permittivity ε∞, with the ions held: 6.11 along a, 6.18 along b and 6.38 along c, with a mean of 6.22. Well below the gap and above the vibrations, the mean gives a refractive index of 2.494, and the birefringence is 0.054.", "Born charges in e, as means over directions: Ag1 +1.12 (principal values +0.92, +1.15 and +1.30), Ag2 +1.10, As +2.74 (principal values +2.43, +2.85 and +2.95), S1 −1.43 (principal values −2.31, −1.06 and −0.91), S2 −1.53 (principal values −2.53, −1.07 and −0.98), S3 −1.55 (principal values −2.44, −1.17 and −1.05).", "Where the gap without exact exchange is narrow or closed, as it is here, HSE06's electronic permittivity can be far off."]}, "run_times": {"this_property": ["HSE06 single point (16 atoms, 36 k-points): 79 s on 16 vCPUs (AMD EPYC).", "HSE06 DFPT permittivity and Born charges with their ground state (16 atoms, 36 k-points): 4.2 h on 16 vCPUs (Intel Xeon).", "Together these used 68 vCPU-hours."]}}